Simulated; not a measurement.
{"material": "amorphous Ga₀.₉Y₀.₁O₀.₉₁N₀.₃₉ on monolayer WSe₂", "family": "amorphous insulators on monolayer channels", "design": {"channel": "WSe2", "host": "Ga", "guest": "Y", "share": 0.1, "nitrogen": 0.3}, "what": "one periodic stack of amorphous Ga₀.₉Y₀.₁O₀.₉₁N₀.₃₉ and monolayer WSe₂, with two interfaces", "formula": "Ga58W12Y6H8N26O61Se24", "method": "A stack is periodic, with one perfect trigonal prismatic sheet of 12 formula units between the two faces of a film of the insulator. The film was melted and quenched alone by the learned potential PET-MAD, with every mass set to 25 u, and four hydrogens on each face, which extra anions balance (two H₂O in an oxide). Restraints kept it within 21 Å, the anions apart, and each hydrogen on an anion near its face. That potential, with D3's dispersion, laid the sheet on the film and set the stack's height. Then r²SCAN+rVV10 relaxed its atoms for up to about eight steps at Γ, and r²SCAN at one other k-point lined up the sheet and the film's middle by the potentials at their atoms. The insulator's edges are medians over 6 cells of the glass alone, which PET-MAD quenched and r²SCAN relaxed. They are from PBE0 with 1/ε∞ of exact exchange, in one snapshot of PET-MAD's zero-point and 300 K vibrations. The sheet is cut from the 2H crystal, as r²SCAN+rVV10 relaxes that. Its edges are the free sheet's in HSE06, each moved as spin–orbit coupling moves r²SCAN's. The code is our DFT code, but for the crystal, the spin–orbit shifts and the glass's ε∞, which are VASP's.", "check_against_measurements": {"summary": "This method failed its check, against 20 barriers for holes by photoemission on MoS₂ and WS₂ of one or more layers. A change of insulator was 1.31 eV off (root mean square), where 0.5 was allowed and predicting no change gives 1.28. The values were 1.0 eV off, and the worst, one each of TiO₂ and ZnO, 2.5 eV. Three changes of channel on silica were 0.95 eV off, against 0.57. Six conduction edges by internal photoemission were from 0.4 eV too low to 1.4 eV too high. These figures are from before hydrogen was tethered to the anions in the melt. The channel's gap, which the barrier for electrons subtracts, is unchecked, as are the density, the permittivity and the bonds.", "properties": {}}, "caveats": ["The barriers rest on the dipoles of the film's faces, which the potential and the assumed amount of hydrogen set, and the standard errors leave that out. The potential feels no long-range field, and nothing keeps a film unpolarised. So a stack's barriers are for the film's middle, between faces whose own can differ by 2 eV. An insulator that is grown on a sheet may meet it quite differently, and its screening of the sheet's gap isn't included.", "A stack has a gap if r²SCAN gives it over 0.3 eV at its one k-point. The others are averaged in, and the mean is unsound if they are the majority.", "By our own rule, a cell is partly crystallised if its cations' strongest Bragg peak is over half a perfect crystal's. Glassy ones have 0.15 to 0.4 of it, and some lie between.", "The hybrid's gaps of these glasses can miss those of real films by about 2 eV either way. Silica's is 9.9 eV against a measured 8.9 (Afanas'ev and Stesmans, 2000).", "The quick quench leaves defects in some films, such as molecules of water, or silicon with under four anions."], "this_stack": {"electron_barrier_ev": -0.896, "hole_barrier_ev": 2.655, "r2scan_gap_at_one_k_point_ev": 1.345}, "mean_of_all_stacks": {"electron_barrier_ev": -0.266, "hole_barrier_ev": 2.03, "percent_with_a_gap": 93.75}, "partly_crystallised": false, "strongest_bragg_peak_of_the_cations": 0.232, "closest_pair_across_without_hydrogen": {"atoms": "Se–O", "angstrom": 2.95}, "hydrogens_on_no_anion": 0, "oxygens_with_two_or_more_hydrogens": 0, "quench_ps": 15.0, "structure_from_learned_potential": {"lattice_angstrom": [[11.424, 0.0, 0.0], [-5.712, 9.894, 0.0], [0.0, 0.0, 26.167]], "sites_fractional": [["W", 0.1825, 0.7118, 0.0688], ["Se", 0.8516, 0.3806, 0.004], ["Se", 0.8493, 0.3786, 0.1309], ["W", 0.3484, 0.0459, 0.0676], ["Se", 0.0169, 0.7122, 0.005], ["Se", 0.0147, 0.7113, 0.1321], ["W", 0.1821, 0.2119, 0.0682], ["Se", 0.8485, 0.879, 0.006], ["Se", 0.8483, 0.8794, 0.132], ["W", 0.3489, 0.5456, 0.0691], ["Se", 0.0158, 0.2122, 0.0043], ["Se", 0.0156, 0.2124, 0.1318], ["W", 0.5156, 0.8796, 0.0679], ["Se", 0.1845, 0.5469, 0.0055], ["Se", 0.1818, 0.5449, 0.1326], ["W", 0.5154, 0.3796, 0.0674], ["Se", 0.1808, 0.0443, 0.0044], ["Se", 0.1827, 0.0458, 0.1317], ["W", 0.6813, 0.7116, 0.0686], ["Se", 0.3479, 0.3795, 0.0046], ["Se", 0.3492, 0.378, 0.1319], ["W", 0.8488, 0.0469, 0.0681], ["Se", 0.5149, 0.7115, 0.0051], ["Se", 0.5162, 0.7135, 0.1321], ["W", 0.6827, 0.2146, 0.0668], ["Se", 0.3481, 0.8778, 0.0046], ["Se", 0.3498, 0.8807, 0.1316], ["W", 0.8495, 0.5455, 0.068], ["Se", 0.5147, 0.2124, 0.0035], ["Se", 0.5158, 0.2139, 0.1302], ["W", 0.0161, 0.8785, 0.0686], ["Se", 0.6834, 0.5468, 0.0043], ["Se", 0.6819, 0.5444, 0.1314], ["W", 0.0171, 0.3795, 0.068], ["Se", 0.6822, 0.0465, 0.0043], ["Se", 0.6827, 0.05, 0.1299], ["O", 0.7794, 0.5898, 0.3226], ["O", 0.0705, 0.3119, 0.8251], ["Ga", 0.5974, 0.2613, 0.7209], ["N", 0.838, 0.8195, 0.7229], ["N", 0.5806, 0.7306, 0.2998], ["Ga", 0.4238, 0.6061, 0.786], ["O", 0.9529, 0.3812, 0.3354], ["Ga", 0.1899, 0.177, 0.7119], ["Ga", 0.4802, 0.263, 0.5152], ["N", 0.3951, 0.5122, 0.4729], ["O", 0.4355, 0.8762, 0.8709], ["Y", 0.2177, 0.8747, 0.6554], ["Ga", 0.6398, 0.9784, 0.395], ["O", 0.8387, 0.647, 0.824], ["Ga", 0.9716, 0.9281, 0.5883], ["O", 0.0386, 0.0131, 0.4451], ["Ga", 0.2169, 0.2996, 0.8145], ["Ga", 0.4771, 0.3871, 0.7741], ["Ga", 0.9848, 0.1323, 0.4119], ["O", 0.9473, 0.6204, 0.5242], ["Ga", 0.2892, 0.7827, 0.8235], ["Ga", 0.0868, 0.0531, 0.3139], ["O", 0.1399, 0.551, 0.4803], ["O", 0.1887, 0.7135, 0.3667], ["Ga", 0.6363, 0.9215, 0.8421], ["O", 0.6563, 0.799, 0.4919], ["Ga", 0.8356, 0.8818, 0.4617], ["N", 0.5297, 0.1247, 0.5196], ["O", 0.2954, 0.7594, 0.6942], ["Ga", 0.2472, 0.232, 0.5983], ["Ga", 0.2079, 0.4417, 0.4523], ["O", 0.605, 0.3237, 0.7877], ["Ga", 0.754, 0.894, 0.6831], ["O", 0.105, 0.915, 0.3512], ["Ga", 0.6637, 0.7557, 0.5639], ["O", 0.6162, 0.0204, 0.6117], ["O", 0.5746, 0.361, 0.458], ["Ga", 0.8209, 0.3428, 0.5885], ["Y", 0.4947, 0.9014, 0.7288], ["O", 0.4989, 0.1015, 0.239], ["Ga", 0.3457, 0.0871, 0.2639], ["Ga", 0.6717, 0.4123, 0.2926], ["Ga", 0.152, 0.14, 0.494], ["Ga", 0.9525, 0.4954, 0.4803], ["N", 0.2421, 0.1643, 0.2742], ["Ga", 0.9227, 0.4729, 0.6976], ["N", 0.1982, 0.2796, 0.6571], ["O", 0.5325, 0.0941, 0.6912], ["O", 0.372, 0.3007, 0.3769], ["Y", 0.893, 0.2239, 0.7706], ["O", 0.3875, 0.0331, 0.3336], ["N", 0.9881, 0.7948, 0.6275], ["O", 0.7246, 0.3764, 0.2336], ["N", 0.0609, 0.4319, 0.6998], ["Ga", 0.3261, 0.7996, 0.437], ["Ga", 0.2232, 0.5843, 0.7202], ["Ga", 0.5255, 0.9855, 0.2784], ["Ga", 0.0851, 0.8811, 0.4225], ["O", 0.6456, 0.9511, 0.233], ["Ga", 0.8024, 0.4702, 0.8271], ["N", 0.7225, 0.3499, 0.8815], ["O", 0.0244, 0.1305, 0.7472], ["N", 0.8544, 0.3357, 0.518], ["Ga", 0.4968, 0.6212, 0.6592], ["O", 0.1231, 0.7197, 0.8531], ["Ga", 0.7843, 0.3068, 0.3793], ["O", 0.5239, 0.4419, 0.2893], ["Ga", 0.7188, 0.9023, 0.2898], ["O", 0.8857, 0.8448, 0.5271], ["O", 0.3819, 0.4498, 0.8249], ["Ga", 0.7447, 0.7181, 0.7844], ["Ga", 0.6201, 0.609, 0.3256], ["N", 0.263, 0.9245, 0.4473], ["Ga", 0.7833, 0.0502, 0.5849], ["O", 0.9542, 0.8407, 0.9071], ["Ga", 0.5357, 0.6902, 0.4413], ["Ga", 0.7912, 0.5955, 0.3948], ["N", 0.8913, 0.7489, 0.4359], ["Y", 0.2694, 0.6234, 0.5553], ["O", 0.0699, 0.4852, 0.9027], ["Ga", 0.4676, 0.5038, 0.5406], ["O", 0.3667, 0.82, 0.2874], ["Y", 0.4505, 0.1621, 0.402], ["O", 0.6671, 0.0167, 0.3248], ["Ga", 0.9845, 0.2705, 0.5257], ["O", 0.3668, 0.8071, 0.5084], ["N", 0.4719, 0.6369, 0.5864], ["Ga", 0.0482, 0.5394, 0.376], ["O", 0.5705, 0.7928, 0.6825], ["Ga", 0.5991, 0.1972, 0.8447], ["Ga", 0.8452, 0.6955, 0.6768], ["O", 0.5797, 0.5763, 0.7696], ["Ga", 0.704, 0.1703, 0.4899], ["O", 0.0857, 0.9353, 0.8056], ["Ga", 0.0104, 0.7858, 0.8514], ["O", 0.9259, 0.4304, 0.7988], ["Ga", 0.8272, 0.6706, 0.503], ["O", 0.8042, 0.9827, 0.4137], ["O", 0.1829, 0.4837, 0.3859], ["Ga", 0.3463, 0.9594, 0.5155], ["N", 0.7939, 0.9022, 0.6101], ["O", 0.6852, 0.8987, 0.9073], ["O", 0.6402, 0.2892, 0.6122], ["O", 0.4146, 0.1122, 0.8545], ["O", 0.8703, 0.5859, 0.7203], ["O", 0.1203, 0.3922, 0.5718], ["N", 0.2512, 0.6118, 0.7949], ["O", 0.6382, 0.3022, 0.3479], ["Ga", 0.9526, 0.9585, 0.7717], ["O", 0.8992, 0.9312, 0.2843], ["N", 0.4755, 0.7975, 0.4046], ["O", 0.6652, 0.5921, 0.5382], ["O", 0.6538, 0.5895, 0.6488], ["Y", 0.3741, 0.6636, 0.3279], ["O", 0.8932, 0.4978, 0.6253], ["O", 0.1729, 0.7028, 0.5987], ["O", 0.5276, 0.7952, 0.7928], ["O", 0.3423, 0.9277, 0.7785], ["N", 0.0809, 0.2586, 0.4678], ["O", 0.8148, 0.0914, 0.5168], ["O", 0.2075, 0.0214, 0.7076], ["Ga", 0.093, 0.4975, 0.8342], ["N", 0.8851, 0.4899, 0.4129], ["Ga", 0.2338, 0.8626, 0.3238], ["O", 0.3345, 0.9955, 0.5878], ["O", 0.6768, 0.0973, 0.817], ["O", 0.7489, 0.0393, 0.7158], ["N", 0.4339, 0.3388, 0.5739], ["Ga", 0.9985, 0.6588, 0.5916], ["Ga", 0.3436, 0.3307, 0.3068], ["Ga", 0.5683, 0.406, 0.6305], ["Ga", 0.5212, 0.1035, 0.5929], ["Ga", 0.4734, 0.428, 0.426], ["N", 0.1093, 0.0947, 0.5621], ["Ga", 0.8274, 0.8798, 0.8896], ["Ga", 0.0671, 0.3297, 0.6426], ["N", 0.0372, 0.168, 0.3459], ["N", 0.6112, 0.5955, 0.3997], ["O", 0.1932, 0.8961, 0.2556], ["O", 0.5063, 0.3421, 0.6965], ["Ga", 0.264, 0.0345, 0.7796], ["O", 0.2651, 0.4413, 0.2987], ["N", 0.8734, 0.2219, 0.6213], ["N", 0.6719, 0.149, 0.4196], ["O", 0.7742, 0.2949, 0.7132], ["Ga", 0.0994, 0.3446, 0.3315], ["N", 0.8032, 0.8927, 0.8189], ["O", 0.3715, 0.5506, 0.7137], ["O", 0.3234, 0.1871, 0.4754], ["Ga", 0.7203, 0.1424, 0.6683], ["N", 0.2985, 0.2218, 0.7753], ["H", 0.2228, 0.8495, 0.2325], ["H", 0.8889, 0.8429, 0.2783], ["H", 0.6629, 0.2804, 0.2282], ["H", 0.5961, 0.8717, 0.2118], ["H", 0.6722, 0.3785, 0.9061], ["H", 0.393, 0.0263, 0.8699], ["H", 0.4224, 0.834, 0.9041], ["H", 0.0212, 0.3903, 0.9107]]}, "structure_after_r2scan": {"lattice_angstrom": [[11.424, 0.0, 0.0], [-5.712, 9.894, 0.0], [0.0, 0.0, 26.167]], "sites_fractional": [["W", 0.2019, 0.7696, 0.0678], ["Se", 0.8691, 0.4381, 0.0026], ["Se", 0.8689, 0.4374, 0.1306], ["W", 0.3674, 0.1037, 0.067], ["Se", 0.0369, 0.7702, 0.0038], ["Se", 0.0342, 0.7695, 0.1313], ["W", 0.2016, 0.2693, 0.0673], ["Se", 0.8689, 0.9378, 0.0044], ["Se", 0.8677, 0.9372, 0.1308], ["W", 0.3661, 0.602, 0.0677], ["Se", 0.0348, 0.2701, 0.0036], ["Se", 0.0345, 0.2706, 0.1308], ["W", 0.5358, 0.9385, 0.067], ["Se", 0.2025, 0.6049, 0.0034], ["Se", 0.2003, 0.6025, 0.1318], ["W", 0.5346, 0.4376, 0.0669], ["Se", 0.2008, 0.1028, 0.003], ["Se", 0.2017, 0.1032, 0.1314], ["W", 0.7013, 0.7695, 0.067], ["Se", 0.3671, 0.4369, 0.0033], ["Se", 0.3678, 0.4355, 0.1314], ["W", 0.8667, 0.1043, 0.0671], ["Se", 0.5326, 0.7687, 0.0039], ["Se", 0.5343, 0.7695, 0.1301], ["W", 0.702, 0.2717, 0.0665], ["Se", 0.3677, 0.9364, 0.0035], ["Se", 0.3688, 0.9375, 0.131], ["W", 0.8684, 0.6034, 0.0669], ["Se", 0.534, 0.2705, 0.0031], ["Se", 0.5346, 0.271, 0.1305], ["W", 0.0357, 0.9368, 0.0673], ["Se", 0.7019, 0.6038, 0.0028], ["Se", 0.7016, 0.6031, 0.131], ["W", 0.0353, 0.4381, 0.0668], ["Se", 0.7011, 0.1045, 0.0025], ["Se", 0.7018, 0.1069, 0.1306], ["O", 0.7744, 0.575, 0.324], ["O", 0.0626, 0.2911, 0.8248], ["Ga", 0.5852, 0.2407, 0.7193], ["N", 0.8315, 0.8036, 0.7239], ["N", 0.5804, 0.7215, 0.2994], ["Ga", 0.4184, 0.591, 0.787], ["O", 0.9506, 0.3678, 0.3372], ["Ga", 0.184, 0.1615, 0.7121], ["Ga", 0.4749, 0.2476, 0.5155], ["N", 0.3916, 0.4995, 0.4733], ["O", 0.4295, 0.861, 0.8702], ["Y", 0.2142, 0.8604, 0.6568], ["Ga", 0.6368, 0.9656, 0.3944], ["O", 0.8382, 0.6377, 0.8257], ["Ga", 0.9668, 0.9133, 0.5887], ["O", 0.0327, 0.9981, 0.4456], ["Ga", 0.2116, 0.2833, 0.8145], ["Ga", 0.4708, 0.3716, 0.7736], ["Ga", 0.9793, 0.1176, 0.4123], ["O", 0.9426, 0.6059, 0.5253], ["Ga", 0.2784, 0.7663, 0.8241], ["Ga", 0.0834, 0.041, 0.3141], ["O", 0.1339, 0.5345, 0.4822], ["O", 0.1856, 0.7001, 0.3647], ["Ga", 0.6253, 0.9103, 0.8424], ["O", 0.6524, 0.785, 0.4929], ["Ga", 0.831, 0.8672, 0.4621], ["N", 0.5237, 0.1088, 0.5196], ["O", 0.2909, 0.7417, 0.6942], ["Ga", 0.2425, 0.2194, 0.5982], ["Ga", 0.2041, 0.4285, 0.4533], ["O", 0.5874, 0.2975, 0.7854], ["Ga", 0.7477, 0.877, 0.6836], ["O", 0.0988, 0.9009, 0.3514], ["Ga", 0.6587, 0.7408, 0.565], ["O", 0.6127, 0.0066, 0.6102], ["O", 0.5707, 0.3503, 0.4594], ["Ga", 0.816, 0.3277, 0.5892], ["Y", 0.4888, 0.8853, 0.7298], ["O", 0.5007, 0.1, 0.2409], ["Ga", 0.3447, 0.0783, 0.2657], ["Ga", 0.6684, 0.3982, 0.2934], ["Ga", 0.1459, 0.1253, 0.4942], ["Ga", 0.9475, 0.4808, 0.4815], ["N", 0.2394, 0.1541, 0.2753], ["Ga", 0.9165, 0.456, 0.6984], ["N", 0.1928, 0.2647, 0.6574], ["O", 0.5228, 0.0746, 0.6887], ["O", 0.3695, 0.2883, 0.3777], ["Y", 0.8832, 0.2048, 0.7705], ["O", 0.3793, 0.0239, 0.3354], ["N", 0.9838, 0.7809, 0.6283], ["O", 0.7333, 0.366, 0.2369], ["N", 0.0547, 0.4151, 0.7004], ["Ga", 0.3247, 0.7882, 0.4368], ["Ga", 0.2173, 0.5673, 0.721], ["Ga", 0.5291, 0.9788, 0.2757], ["Ga", 0.0792, 0.8669, 0.4222], ["O", 0.6525, 0.9513, 0.2321], ["Ga", 0.8106, 0.4648, 0.8309], ["N", 0.7125, 0.3355, 0.8797], ["O", 0.0159, 0.1146, 0.7454], ["N", 0.8494, 0.3199, 0.5187], ["Ga", 0.4915, 0.6051, 0.6603], ["O", 0.1182, 0.7133, 0.8558], ["Ga", 0.7814, 0.2943, 0.3802], ["O", 0.5219, 0.4295, 0.2894], ["Ga", 0.7186, 0.8932, 0.2883], ["O", 0.884, 0.831, 0.5273], ["O", 0.3742, 0.4348, 0.8254], ["Ga", 0.7395, 0.7044, 0.7863], ["Ga", 0.6181, 0.5979, 0.3248], ["N", 0.2559, 0.9073, 0.4479], ["Ga", 0.7799, 0.0352, 0.5851], ["O", 0.9488, 0.8386, 0.9079], ["Ga", 0.5323, 0.6781, 0.4416], ["Ga", 0.7853, 0.5804, 0.3957], ["N", 0.8849, 0.734, 0.4365], ["Y", 0.2655, 0.6096, 0.5562], ["O", 0.0655, 0.4711, 0.9022], ["Ga", 0.4643, 0.4902, 0.5406], ["O", 0.3697, 0.816, 0.2875], ["Y", 0.4489, 0.1502, 0.4028], ["O", 0.6656, 0.0052, 0.3246], ["Ga", 0.9804, 0.2559, 0.5259], ["O", 0.3625, 0.792, 0.5083], ["N", 0.4674, 0.621, 0.5872], ["Ga", 0.0454, 0.5277, 0.3766], ["O", 0.5642, 0.7771, 0.6827], ["Ga", 0.5893, 0.1848, 0.8416], ["Ga", 0.8421, 0.6816, 0.6782], ["O", 0.5757, 0.5608, 0.7705], ["Ga", 0.699, 0.1545, 0.4905], ["O", 0.0815, 0.9263, 0.8066], ["Ga", 0.0072, 0.7806, 0.854], ["O", 0.9211, 0.4141, 0.799], ["Ga", 0.8235, 0.6566, 0.5036], ["O", 0.7995, 0.9674, 0.4137], ["O", 0.1808, 0.4734, 0.3873], ["Ga", 0.3407, 0.9442, 0.5158], ["N", 0.7889, 0.8869, 0.6107], ["O", 0.688, 0.9077, 0.907], ["O", 0.6344, 0.2749, 0.6111], ["O", 0.4036, 0.0956, 0.8527], ["O", 0.8762, 0.5777, 0.7212], ["O", 0.1164, 0.3768, 0.5722], ["N", 0.2443, 0.5964, 0.7953], ["O", 0.6348, 0.2913, 0.35], ["Ga", 0.9468, 0.9447, 0.772], ["O", 0.8994, 0.9235, 0.2829], ["N", 0.4728, 0.7855, 0.4045], ["O", 0.6616, 0.5784, 0.5389], ["O", 0.6498, 0.5741, 0.65], ["Y", 0.3734, 0.6555, 0.3262], ["O", 0.8886, 0.4824, 0.626], ["O", 0.1687, 0.689, 0.5992], ["O", 0.5227, 0.7792, 0.7932], ["O", 0.3324, 0.9086, 0.7773], ["N", 0.0762, 0.2446, 0.4679], ["O", 0.8114, 0.076, 0.517], ["O", 0.2025, 0.0069, 0.7078], ["Ga", 0.0889, 0.4741, 0.834], ["N", 0.8823, 0.4772, 0.414], ["Ga", 0.231, 0.8521, 0.3238], ["O", 0.3281, 0.9811, 0.5882], ["O", 0.6641, 0.0824, 0.8134], ["O", 0.7421, 0.0233, 0.7154], ["N", 0.429, 0.3244, 0.5738], ["Ga", 0.994, 0.6444, 0.5927], ["Ga", 0.3418, 0.3198, 0.3075], ["Ga", 0.5632, 0.3917, 0.63], ["Ga", 0.5152, 0.0883, 0.5934], ["Ga", 0.4702, 0.4163, 0.4263], ["N", 0.1015, 0.0828, 0.5626], ["Ga", 0.8248, 0.8804, 0.8901], ["Ga", 0.061, 0.3136, 0.6433], ["N", 0.0358, 0.1562, 0.347], ["N", 0.6059, 0.5839, 0.3992], ["O", 0.192, 0.8881, 0.2562], ["O", 0.4968, 0.3246, 0.695], ["Ga", 0.2602, 0.0215, 0.781], ["O", 0.2643, 0.4312, 0.3004], ["N", 0.8684, 0.2066, 0.6215], ["N", 0.6689, 0.1353, 0.4201], ["O", 0.7646, 0.2788, 0.712], ["Ga", 0.0984, 0.3332, 0.3329], ["N", 0.7966, 0.8805, 0.819], ["O", 0.366, 0.5336, 0.7147], ["O", 0.3174, 0.1712, 0.4765], ["Ga", 0.7136, 0.1256, 0.6679], ["N", 0.2924, 0.2076, 0.775], ["H", 0.215, 0.8398, 0.2315], ["H", 0.893, 0.8414, 0.2695], ["H", 0.6684, 0.2725, 0.2282], ["H", 0.6084, 0.8806, 0.2065], ["H", 0.6621, 0.3629, 0.9048], ["H", 0.3833, 0.0136, 0.871], ["H", 0.4167, 0.8257, 0.9046], ["H", 0.0178, 0.3778, 0.913]]}, "definitions": "The barrier for holes is the channel's valence edge less the insulator's, and that for electrons is the insulator's conduction edge less the channel's. By our own rule, the glass's valence edge passes over one filled level for every 20 anions, which in oxides usually puts it 0.2 to 0.7 eV under the highest, and with nitrogen can put it further. Its conduction edge passes over up to as many empty levels that are spread over fewer than ten atoms.", "run_times": ["r²SCAN and HSE06 on the channel in our DFT code, 2 runs (3 to 12 atoms): 24 to 45 s each on 16 vCPUs (AMD EPYC, Intel Xeon).", "melt, quench and vibrations of the glass with PET-MAD, 6 runs (122 atoms): 3,070 to 3,179 s each on 4 vCPUs (AMD EPYC).", "r²SCAN relaxation of the glass in our DFT code, 6 runs (122 atoms): 393 to 597 s each on 16 vCPUs (AMD EPYC).", "levels of the glass in our DFT code, once with HSE06 and twice with dielectric-dependent PBE0, 6 runs (122 atoms): 424 to 635 s each on 16 vCPUs (AMD EPYC).", "melt and quench of the film with PET-MAD, 16 runs (159 atoms): 1,515 to 3,329 s each on 4 vCPUs (AMD EPYC, Intel Xeon).", "relaxation of the sheet on the film with PET-MAD and D3, 16 runs (195 atoms): 482 to 819 s each on 4 vCPUs (AMD EPYC, Intel Xeon).", "r²SCAN+rVV10 relaxation of the stack in our DFT code, 16 runs (195 atoms): 88 to 171 s each on 16 vCPUs (AMD EPYC, Intel Xeon)."]}